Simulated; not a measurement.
{"formula": "HgSe", "space_group": "F-43m", "property": "dilute substitutional solute", "of": {"solute": "Al"}, "method": {"name": "r²SCAN+rVV10 supercell, relaxed in a fixed cell and corrected for its strain", "program": "dft", "known_error": "In pure non-magnetic metals, plain r²SCAN missed 22 measured heats of solution by 0.13 eV on average and up to 0.5, 32 changes of volume by 0.6 Å³ and up to 3.8, with transition metals' the worst, and 18 bindings with a vacancy by 0.07 eV and up to 0.2, and all three heats at saturation were 0.3 to 0.7 eV too high; no compound was checked."}, "notes": ["One atom of Al took the place of one of Hg or Se in a supercell of 54 atoms that repeats every 13.0 Å, and the atoms were relaxed in the fixed cell. Each of two unlike sites was calculated.", "The values leave out spin–orbit coupling.", "The remaining notes are on the crystal's structure and ground state.", "A real form can lie above another if it is made at high pressure or temperature. DFT can also misrank two forms, as r²SCAN puts rutile above anatase, and hcp Co above bcc."], "caution": "Some of these results are doubtful; see the notes after them.", "values": {"heat_of_solution_from_its_element_eV": null, "heat_of_solution_at_saturation_eV": null, "change_of_volume_Å3_per_solute_atom": null}, "structure": {"cell": {"a": 6.145}, "sites": [["Hg", "4a", 0, 0, 0], ["Se", "4c", 0.25, 0.25, 0.25]], "relaxed_in": "r²SCAN+rVV10", "starting_structure": "a measured one from the Crystallography Open Database"}, "ground_state": {"method": "r²SCAN+rVV10", "program": "dft", "energy_above_hull_meV_per_atom": 24, "magnetic_order": "none"}, "notes_on_the_results": {"notes": ["With the Al on Hg, a check fails. It seems to shift the Fermi level of so small a supercell, which can make its energy far too high. So the numbers below are only as calculated, and none counts as a value.", "Its heat of solution on Hg is −1.87 eV, counted from fcc Al (space group Fm-3m), so dissolving it gives off heat. That is for the growth of the host that favours the solute most, with a chemical potential, counted from the element at 0 K, of −0.46 eV for Hg, in equilibrium with elemental Se. The heat would be 1.77 eV on Se, in the growth that favours each. So those differences needn't be site preferences. The Al prefers the site of Hg to that of Se by 4.09 eV where the host is grown poorest in Hg, and the site of Hg to that of Se by 3.18 eV where it is poorest in Se. At saturation the heat on Hg is 0.52 eV, with chemical potentials, counted from the elements at 0 K, of −1.93 eV for Al and 0.00 eV for Hg, in equilibrium with elemental Hg and solid HgAl₂Se₄ from the Materials Project. The higher the heat at saturation, the less dissolves.", "With the Al on Hg, relaxing moves the nearest atoms: 4 Se by 0.22 Å inwards. The Al stays on the site, and as nearest neighbours has 4 Se at 2.44 Å. By the cell's stress and the host's bulk modulus, each atom of Al would shrink the crystal by 4.9 Å³, or 17% of a mean atom's volume. This state has no moments, and no run started with one on the solute.", "On Se the Al would change the volume by −6.7 Å³, and has 4 Hg at 2.55 Å.", "No site between the atoms was calculated. Each cell was relaxed again after the Al had been pushed 0.3 Å off its place, so that no symmetry could hold it. That lowered the cell's energy by 0.07 eV for the lone Al on Se, and the results above are for that form. A lower form may still have been missed. Zero-point motion and the entropy of vibrations are left out.", "Only the neutral solute was calculated. The host's bands only touch or overlap slightly, so the real crystal may have a gap, and a charged solute may then cost less.", "The remaining notes are on the crystal's structure and ground state.", "The crystal lies 24 meV per atom above another structure of this formula, one from the Materials Project in space group P3_221.", "The ground state's bands, in r²SCAN+rVV10, touch or overlap only slightly, and that functional can close a real gap."]}, "run_times": {"this_property": ["Choice of a supercell: 4 s on 16 vCPUs (AMD EPYC).", "r²SCAN+rVV10 single point, 3 runs (2 atoms, 15×15×15 k-mesh): 6 s each on 4 vCPUs (AMD EPYC), summing to 18 s.", "r²SCAN+rVV10 single point, 3 runs (54 atoms, 5×5×5 k-mesh): 49 s to 5.8 min each on 16 vCPUs (AMD EPYC), summing to 7.6 min.", "r²SCAN+rVV10 relaxation in a fixed cell, 7 runs (54 atoms, 2×2×2 k-mesh): from 19 s (4 steps) to 1.8 min (9 steps) on 16 vCPUs (AMD EPYC), summing to 4.9 min.", "Together these used 3.4 vCPU-hours.", "Its runs, timed or not, include those on the perfect crystal, but not any shared ones behind its elements' energies and its competing phases."]}}